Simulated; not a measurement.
{"formula": "ScPd5Ga2", "space_group": "I4/mmm", "property": "Bader charges", "method": {"name": "r²SCAN, with Bader's analysis of the density", "program": "our DFT code", "known_error": "In our tests on over 100 crystals, our DFT code's and VASP's mean charges of an element differed by 0.01 e in the median, and by about 0.3 e at most, in perchlorates, where our DFT code's match a calculation with all the electrons."}, "notes": ["A Bader charge is not an oxidation state: in a salt it's usually smaller, and in an alloy it also counts how the atoms share the space.", "Our own script averages the atoms' charges, and gives any maximum of the density on a bond between two like atoms of a non-metal or metalloid to those atoms.", "Electrons between the atoms, as in an electride, count as an atom's unless the density has a maximum there."], "structure": {"cell": {"a": 4.046, "c": 14.72}, "sites": [["Sc", "2a", 0, 0, 0], ["Pd", "2b", 0, 0, 0.5], ["Pd", "8g", 0, 0.5, 0.1379], ["Ga", "4e", 0, 0, 0.2542]], "relaxed_in": "r²SCAN", "starting_structure": "a calculated one, made by putting other elements into a structure from the Materials Project or the Crystallography Open Database and relaxing it with the learned potential PET-OMat"}, "values": {"mean_charges_e": {"Sc": 1.67, "Pd": -0.58, "Ga": 0.61}, "mean_basin_volumes_Å3": {"Sc": 10.3, "Pd": 17.5, "Ga": 11.3}}, "ground_state": {"method": "r²SCAN", "program": "our DFT code", "energy_above_hull_meV_per_atom": 0, "magnetic_order": "none"}, "run_times": {"this_property": ["Our DFT code, r²SCAN single point with Bader charges (8 atoms, 800 k-points): 23 s on 4 vCPUs (AMD EPYC)."]}}